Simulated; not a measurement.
{"material": "monolayer SnSe₂ on In(001)", "family": "contacts to monolayer semiconductors", "design": {"channel": "SnSe2", "contact": "In", "face": "(001)"}, "system": "monolayer SnSe₂ on In(001)", "channel": "SnSe₂", "contact": "In", "contact_structure": "body-centred tetragonal", "contact_face": "(001)", "method": "One unstrained sheet on a slab of the contact, relaxed in r²SCAN+rVV10 by our DFT code, with 0.1 eV of Gaussian smearing, from a structure that the learned potential PET-MAD had chosen and relaxed. The Fermi level and the electrostatic potential are from r²SCAN+rVV10 single points in our DFT code. The work of separation is from r²SCAN+rVV10 single points on the whole and its two parts, in our DFT code. The free sheet's HSE06 band edges, from our DFT code, with corrections for spin–orbit coupling and the k-mesh from r²SCAN+rVV10 in VASP 6.6.1 (our patched build), are placed by the electrostatic potential at the sheet's innermost atoms. The values are the cells' weighted mean. The sheet can shift the work function even of this contact's underside, so that is taken from a single point on each bare slab, with the contact's atoms left in place, in r²SCAN+rVV10 in our DFT code. The change in the vacuum level is counted from that bare underside too, so it includes any change that the sheet makes by moving the contact's top atoms.", "check_against_measurements": {"summary": "Against published spectra of 18 monolayers on clean conductors (such as those of Bruix et al.), hole barriers were 0.20 eV off (root mean square, and 0.64 at worst), and the change from one channel to another 0.13 eV off, while three monolayer transistors' electron barriers (Xing et al. and Liu et al.) were 0.16 to 0.63 eV under the calculated ones. The change from one contact to another is much less sure: in those spectra it was 0.23 eV off, no better than predicting no change (0.20), and in devices, mostly of thicker flakes that were calculated as one sheet, it was 0.34 eV off against 0.42, a gain that rests on one laboratory's series, with only 5 of 14 large calculated changes measured at half their size or more. One more measured contact gave no result, as its relaxation didn't settle. A later comparison, with one spectrum each of MoSSe, WSSe, PtTe₂, phosphorene, arsenene and PbI₂ (such as that of Sakano et al.), was worse: their hole barriers were 0.38 eV off (0.73 for phosphorene), and a change of channel 0.41 eV, against 0.73 for predicting none. Beyond those, only the dichalcogenides of Mo and W, PtSe₂, InSe and GaSe were compared. The other properties, the metallic compounds and most of the other contacts weren't.", "properties": {"electron barrier": {"bar": "missed, with an error of 0.23 eV in a change of contact in spectra, against 0.20 for predicting no change, though it met the bar in devices and, over all the spectra, for a change of channel", "least_change_taken_as_resolved": "0.45 eV"}, "hole barrier": {"bar": "missed, with an error of 0.23 eV in a change of contact in spectra, against 0.20 for predicting no change, though it met the bar in devices and, over all the spectra, for a change of channel", "least_change_taken_as_resolved": "0.45 eV"}}, "failed": {"a barrier's change between two contacts, against spectra": "an error in a change of 0.23 eV, against a bar of 0.40 and 0.20 for predicting no change, though it beat that against devices"}}, "limits": "This is an ideal, clean and static contact to an undoped sheet, unlike a metal that is evaporated straight onto one. The free sheet's edges are moved rigidly, which leaves out the contact's screening of the gap and the mixing of their states. Barriers read from transistors can be far lower. Only pure Fe, Co and Ni have spin, and no charge density wave is looked for, though a contact's free top layer can relax into one. A thin slab's work function and the change in its vacuum level swing with its thickness, and the sheet can settle differently on each slab. Here the two slabs' changes are 0.08 eV apart (2.0% of the work function).", "definitions": "The electron barrier is the sheet's conduction edge less the Fermi level, and the hole barrier the Fermi level less its valence edge. The spacing is between the two facing planes of atoms. The work of separation parts the two without letting either relax.", "free_sheet": {"structure": "1T", "lattice_A": [3.816, 3.816], "ionisation_energy_eV": 6.482, "electron_affinity_eV": 5.047}, "values": {"electron_barrier_eV": 0.078, "hole_barrier_eV": 1.357, "work_function_of_slab_underside_eV": 4.006, "vacuum_level_change_on_adding_sheet_eV": 1.067, "rigid_work_of_separation_J_per_m2": 0.969, "spacing_between_outer_planes_A": 2.241}, "cells": [{"contact_thickness": "4 planes", "contact_strains": [0.0295, -0.0093], "area_A2": 63.06, "weight": 0.5, "values": {"electron_barrier_eV": 0.105, "hole_barrier_eV": 1.33, "work_function_of_slab_underside_eV": 3.99, "vacuum_level_change_on_adding_sheet_eV": 1.107, "rigid_work_of_separation_J_per_m2": 1.034, "spacing_between_outer_planes_A": 2.186}, "largest_force_eV_per_A": 0.028, "structure_from_learned_potential": {"cell_A": [[0.0, 6.61, 0.0], [-9.54, -3.305, 0.0], [0.0, 0.0, 26.974]], "symbols": ["Sn", "Se", "Se", "Sn", "Se", "Se", "Sn", "Se", "Se", "Sn", "Se", "Se", "Sn", "Se", "Se", "In", "In", "In", "In", "In", "In", "In", "In", "In", "In", "In", "In", "In", "In", "In", "In", "In", "In", "In", "In", "In", "In", "In", "In"], "positions_A": [[-11.473, 3.939, 18.356], [-11.434, 6.11, 19.946], [-9.539, 5.036, 16.571], [-7.603, 3.939, 18.361], [-7.646, 6.111, 19.949], [-5.725, 5.042, 16.537], [-9.539, 7.253, 18.407], [-9.539, 9.47, 19.915], [-7.634, 8.358, 16.533], [-3.808, 3.94, 18.432], [-3.792, 6.155, 19.971], [-1.907, 5.05, 16.528], [-5.73, 7.245, 18.434], [-5.745, 9.46, 19.974], [-3.82, 8.346, 16.538], [0.003, -0.335, 14.604], [-3.241, 0.001, 14.331], [-6.423, 0.1, 14.355], [0.001, 3.16, 14.178], [-3.116, 3.391, 14.35], [-6.297, 3.318, 14.326], [-1.59, 4.957, 11.855], [-4.77, 4.957, 11.855], [-7.95, -1.652, 11.855], [-1.59, 1.652, 11.855], [-4.77, 1.652, 11.855], [-7.95, 1.652, 11.855], [-3.18, 3.305, 9.438], [-6.36, 3.305, 9.438], [0.0, 0.0, 9.438], [-3.18, 0.0, 9.438], [-6.36, 0.0, 9.438], [0.0, 3.305, 9.438], [-4.77, 1.652, 7.0], [-7.95, 1.652, 7.0], [-1.59, 4.957, 7.0], [-4.77, -1.652, 7.0], [-7.95, -1.652, 7.0], [-1.59, 1.652, 7.0]]}, "structure_after_dft": {"cell_A": [[0.0, 6.61, 0.0], [-9.54, -3.305, 0.0], [0.0, 0.0, 26.974]], "symbols": ["Sn", "Se", "Se", "Sn", "Se", "Se", "Sn", "Se", "Se", "Sn", "Se", "Se", "Sn", "Se", "Se", "In", "In", "In", "In", "In", "In", "In", "In", "In", "In", "In", "In", "In", "In", "In", "In", "In", "In", "In", "In", "In", "In", "In", "In"], "positions_A": [[-11.475, 3.877, 18.378], [-11.437, 6.031, 19.998], [-9.544, 5.0, 16.583], [-7.612, 3.876, 18.38], [-7.639, 6.034, 19.994], [-5.724, 4.975, 16.584], [-9.542, 7.194, 18.47], [-9.543, 9.409, 19.96], [-7.636, 8.283, 16.596], [-3.798, 3.866, 18.47], [-3.801, 6.076, 19.995], [-1.923, 4.974, 16.602], [-5.743, 7.173, 18.465], [-5.741, 9.383, 19.996], [-3.828, 8.289, 16.57], [-0.024, -0.402, 14.719], [-3.164, 0.011, 14.331], [-6.324, 0.112, 14.433], [0.025, 3.152, 14.182], [-3.189, 3.41, 14.411], [-6.396, 3.328, 14.329], [-1.59, 4.957, 11.833], [-4.77, 4.957, 11.833], [-7.95, -1.652, 11.833], [-1.59, 1.652, 11.833], [-4.77, 1.652, 11.833], [-7.95, 1.652, 11.833], [-3.18, 3.305, 9.387], [-6.36, 3.305, 9.387], [0.0, 0.0, 9.387], [-3.18, 0.0, 9.387], [-6.36, 0.0, 9.387], [0.0, 3.305, 9.387], [-4.77, 1.652, 6.928], [-7.95, 1.652, 6.928], [-1.59, 4.957, 6.928], [-4.77, -1.652, 6.928], [-7.95, -1.652, 6.928], [-1.59, 1.652, 6.928]]}}, {"contact_thickness": "5 planes", "contact_strains": [0.0295, -0.0093], "area_A2": 63.06, "weight": 0.5, "values": {"electron_barrier_eV": 0.05, "hole_barrier_eV": 1.385, "work_function_of_slab_underside_eV": 4.021, "vacuum_level_change_on_adding_sheet_eV": 1.027, "rigid_work_of_separation_J_per_m2": 0.904, "spacing_between_outer_planes_A": 2.295}, "largest_force_eV_per_A": 0.027, "structure_from_learned_potential": {"cell_A": [[0.0, 6.61, 0.0], [-9.54, -3.305, 0.0], [0.0, 0.0, 29.45]], "symbols": ["Sn", "Se", "Se", "Sn", "Se", "Se", "Sn", "Se", "Se", "Sn", "Se", "Se", "Sn", "Se", "Se", "In", "In", "In", "In", "In", "In", "In", "In", "In", "In", "In", "In", "In", "In", "In", "In", "In", "In", "In", "In", "In", "In", "In", "In", "In", "In", "In", "In", "In", "In"], "positions_A": [[-16.54, 0.642, 20.909], [-16.528, 2.856, 22.45], [-14.641, 1.754, 19.017], [-12.732, 0.653, 20.882], [-12.731, 2.866, 22.399], [-10.823, 1.756, 19.021], [-14.664, 3.946, 20.84], [-14.627, 6.121, 22.424], [-12.732, 5.041, 19.049], [-8.922, 0.643, 20.911], [-8.936, 2.857, 22.45], [-7.009, 1.744, 19.024], [-10.799, 3.945, 20.841], [-10.839, 6.12, 22.423], [-8.92, 5.049, 19.023], [0.06, 0.014, 16.801], [-3.184, -0.33, 17.08], [-6.426, 0.012, 16.801], [-0.067, 3.408, 16.835], [-3.181, 3.168, 16.651], [-6.298, 3.4, 16.833], [-1.59, 4.957, 14.342], [-4.77, 4.957, 14.342], [-7.95, -1.652, 14.342], [-1.59, 1.652, 14.342], [-4.77, 1.652, 14.342], [-7.95, 1.652, 14.342], [-3.18, 3.305, 11.883], [-6.36, 3.305, 11.883], [0.0, 0.0, 11.883], [-3.18, 0.0, 11.883], [-6.36, 0.0, 11.883], [0.0, 3.305, 11.883], [-4.77, 1.652, 9.451], [-7.95, 1.652, 9.451], [-1.59, 4.957, 9.451], [-4.77, -1.652, 9.451], [-7.95, -1.652, 9.451], [-1.59, 1.652, 9.451], [-6.36, 0.0, 7.0], [-9.54, 0.0, 7.0], [-3.18, 3.305, 7.0], [-6.36, 3.305, 7.0], [-9.54, -3.305, 7.0], [-3.18, 0.0, 7.0]]}, "structure_after_dft": {"cell_A": [[0.0, 6.61, 0.0], [-9.54, -3.305, 0.0], [0.0, 0.0, 29.45]], "symbols": ["Sn", "Se", "Se", "Sn", "Se", "Se", "Sn", "Se", "Se", "Sn", "Se", "Se", "Sn", "Se", "Se", "In", "In", "In", "In", "In", "In", "In", "In", "In", "In", "In", "In", "In", "In", "In", "In", "In", "In", "In", "In", "In", "In", "In", "In", "In", "In", "In", "In", "In", "In"], "positions_A": [[-16.536, 0.627, 20.936], [-16.529, 2.835, 22.48], [-14.626, 1.748, 19.128], [-12.732, 0.641, 20.942], [-12.732, 2.859, 22.453], [-10.827, 1.75, 19.131], [-14.661, 3.928, 20.874], [-14.64, 6.095, 22.469], [-12.726, 5.052, 19.16], [-8.931, 0.625, 20.939], [-8.935, 2.836, 22.477], [-7.009, 1.739, 19.135], [-10.805, 3.927, 20.874], [-10.83, 6.091, 22.472], [-8.904, 5.042, 19.13], [0.017, 0.004, 16.815], [-3.184, -0.272, 17.073], [-6.376, 0.016, 16.801], [-0.018, 3.378, 16.833], [-3.172, 3.194, 16.685], [-6.332, 3.375, 16.842], [-1.59, 4.957, 14.307], [-4.77, 4.957, 14.307], [-7.95, -1.652, 14.307], [-1.59, 1.652, 14.307], [-4.77, 1.652, 14.307], [-7.95, 1.652, 14.307], [-3.18, 3.305, 11.821], [-6.36, 3.305, 11.821], [0.0, 0.0, 11.821], [-3.18, 0.0, 11.821], [-6.36, 0.0, 11.821], [0.0, 3.305, 11.821], [-4.77, 1.652, 9.408], [-7.95, 1.652, 9.408], [-1.59, 4.957, 9.408], [-4.77, -1.652, 9.408], [-7.95, -1.652, 9.408], [-1.59, 1.652, 9.408], [-6.36, 0.0, 6.967], [-9.54, 0.0, 6.967], [-3.18, 3.305, 6.967], [-6.36, 3.305, 6.967], [-9.54, -3.305, 6.967], [-3.18, 0.0, 6.967]]}}], "notes_on_the_results": {"notes": ["in the first cell, the contact's top atoms have rearranged, by up to 0.47 Å over the learned potential's relaxation and DFT's, while the slab's underside was held flat, so the barriers and the step in the vacuum level include any change that this makes in the contact", "in the slab's own method the sheet's conduction edge lies at −0.11 eV from the Fermi level, so with 0.1 eV of smearing electrons enter that band and hold the Fermi level there; the electron barrier uses HSE06's edge with its spin–orbit shift, which lies at +0.19 eV from that one"]}, "run_times": ["starting structure from the learned potential PET-MAD, 2 runs (39 to 45 atoms): 40 to 44 s each on 16 vCPUs (AMD EPYC).", "r²SCAN+rVV10 relaxation in our DFT code, 2 runs (39 to 45 atoms): 186 to 222 s each on 16 vCPUs (Intel Xeon).", "r²SCAN+rVV10 single point in our DFT code, 2 runs (39 to 45 atoms): 131 to 157 s each on 16 vCPUs (AMD EPYC, Intel Xeon).", "r²SCAN+rVV10 single points on the whole and its two parts in our DFT code, 2 runs (39 to 45 atoms): 137 to 153 s each on 16 vCPUs (AMD EPYC, Intel Xeon).", "single point in r²SCAN+rVV10, in our DFT code, 2 runs (24 to 30 atoms): 45 to 148 s each on 8 vCPUs (AMD EPYC, Intel Xeon)."]}